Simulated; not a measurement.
{"formula": "Mn4Fe3Al", "space_group": "Immm", "property": "magnetic ground state among collinear orders", "method": {"name": "r²SCAN", "program": "dft", "known_error": "On metals of V to Ni other than oxides and halides in our tests, it told rightly whether a magnet has a net moment or is an antiferromagnet in 82 of 96, made strong magnets' net moments 14% too large on average, and gave moments to 13 of 22 that have no magnetic order. Its competing phases and elements may have used any of our builds. Put on one zero, their energies agreed within 0.13 meV per atom in nine of ten, but about one magnetic run in fifty ended in another state."}, "notes": ["The moments are spins alone, and a site's is that within a sphere whose radius is about 0.4 of its atom's shortest bond.", "A label such as Mn1 counts that element's sites, in the structure's order.", "r²SCAN puts the magnetic metals Cr, Fe and Co too low in energy beside many of their compounds, so one that has been made can seem unstable, most of all where that element is among its competing phases.", "Plain r²SCAN's moments in the antiferromagnetic metals that we tested were about right where the measured ones are large, but 1 to 2 μB too high where those are about 2 μB or less. Plain r²SCAN also gives moments, small or large, to many metals that have no magnetic order.", "r²SCAN's large moments on Mn made several metals' volumes over 5% too large in our tests."], "caution": "Some of these results are doubtful; see the notes after them.", "structure": {"cell": {"a": 3.295, "b": 3.97, "c": 15.578}, "sites": [["Mn", "4i", 0, 0, 0.25], ["Mn", "4j", 0.5, 0, 0.3752], ["Fe", "2a", 0, 0, 0], ["Fe", "4j", 0.5, 0, 0.1173], ["Al", "2c", 0.5, 0.5, 0]], "relaxed_in": "r²SCAN", "starting_structure": "a calculated one from the Alexandria database"}, "values": {"magnetic_order": "antiferromagnetic", "kind_of_order_is_decided_in_this_method": true, "net_moment_μB_per_formula_unit": 0.0, "site_moments_μB": {"Mn1": [3.41, -3.41], "Mn2": [3.17, -3.17], "Fe1": [2.57, -2.57], "Fe2": [2.46, -2.46], "Al": [0.16, -0.16]}, "list_of_orders": [{"order": "the ground state's order (spins opposed in none of the Fe1–Fe2 pairs at 2.47 Å, all of the Mn1–Mn2 pairs at 2.52 Å, all of the Mn1–Mn1 pairs at 2.58 Å and none of the Fe2–Mn2 pairs at 2.59 Å)", "energy_meV_per_magnetic_atom": -151}, {"order": "spins opposed in none of the Fe1–Fe2 pairs at 2.47 Å, all of the Mn1–Mn2 pairs at 2.52 Å, half of the Mn1–Mn1 pairs at 2.58 Å and half of the Fe2–Mn2 pairs at 2.59 Å", "energy_meV_per_magnetic_atom": -146}, {"order": "spins opposed in none of the Fe1–Fe2 pairs at 2.47 Å, all of the Mn1–Mn2 pairs at 2.52 Å, none of the Mn1–Mn1 pairs at 2.58 Å and none of the Fe2–Mn2 pairs at 2.59 Å", "energy_meV_per_magnetic_atom": -85}, {"order": "parallel spins", "energy_meV_per_magnetic_atom": 0}, {"order": "spins opposed in all of the Fe1–Fe2 pairs at 2.47 Å, all of the Mn1–Mn2 pairs at 2.52 Å, none of the Mn1–Mn1 pairs at 2.58 Å and none of the Fe2–Mn2 pairs at 2.59 Å", "energy_meV_per_magnetic_atom": 44}, {"order": "Fe opposed to Mn (spins opposed in none of the Fe1–Fe2 pairs at 2.47 Å, none of the Mn1–Mn2 pairs at 2.52 Å, none of the Mn1–Mn1 pairs at 2.58 Å and all of the Fe2–Mn2 pairs at 2.59 Å)", "energy_meV_per_magnetic_atom": 62}]}, "ground_state": {"method": "r²SCAN", "program": "dft", "energy_above_hull_meV_per_atom": 42}, "notes_on_the_results": {"notes": ["By their coarse meshes of k-points, the list's energies can be several meV off.", "The crystal's relaxation moved far from the starting structure.", "Spins are parallel out to 2.46 Å, and opposed in all of the Mn1–Mn2 pairs at 2.55 Å and in all of the Mn1–Mn1 pairs at 2.58 Å.", "This is the lowest state found from 73 collinear starts. The list's distances and energies, per Mn or Fe atom, are from rougher runs with fewer k-points, on one structure from earlier in the search, far from the final one. With the two compared states relaxed and with the full k-points, this state lies 138 meV per Mn or Fe atom below parallel spins. The list leaves out further states, from −76 up.", "A start with parallel spins that is relaxed from this order's structure ends 113 meV per Mn or Fe atom above it. So the larger difference holds a change of structure, and isn't only a coupling of the spins."]}}